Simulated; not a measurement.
{"formula": "Ti6RuGa3", "space_group": "P2_1/m", "property": "magnetic ground state among collinear orders", "method": {"name": "r²SCAN", "program": "dft", "known_error": "On metals with no moment on V to Ni or in an f shell in our tests, it told rightly whether a magnet has a net moment or is an antiferromagnet in 4 of 7, gave moments to 7 of 18 that have no magnetic order, and made weak magnets' moments several times too large. Its competing phases and elements may have used any of our builds. Put on one zero, their energies agreed within 0.13 meV per atom in nine of ten, but about one magnetic run in fifty ended in another state."}, "notes": ["The moments are spins alone, and a site's is that within a sphere whose radius is about 0.4 of its atom's shortest bond.", "A label such as Ti1 counts that element's sites, in the structure's order.", "r²SCAN can give a metal moments that are too large, or that the real one lacks, and can choose the wrong order."], "caution": "Some of these results are doubtful; see the notes after them.", "values": {"magnetic_order": "antiferromagnetic", "kind_of_order_is_decided_in_this_method": true, "net_moment_μB_per_formula_unit": 0.0, "site_moments_μB": {"Ti1": [0.6, -0.6], "Ti2": [0.04, -0.04], "Ti3": [0.81, -0.81], "Ti4": [0.06, -0.06], "Ti6": [0.13, -0.13]}, "list_of_orders": [{"order": "the ground state's order (spins opposed in all of the Ti1–Ti3 pairs at 2.83 Å, none of the Ti1–Ti1 pairs at 2.97 Å, all of the Ti3–Ti3 pairs at 4.32 Å and none at 6.89 Å)", "energy_meV_per_magnetic_atom": -5.2}, {"order": "spins opposed in all of the Ti1–Ti3 pairs at 2.83 Å, none of the Ti1–Ti1 pairs at 2.97 Å, all of the Ti3–Ti3 pairs at 4.32 Å and all at 6.89 Å", "energy_meV_per_magnetic_atom": -1.5}, {"order": "spins opposed in all of the Ti1–Ti3 pairs at 2.83 Å, none of the Ti1–Ti1 pairs at 2.97 Å, none of the Ti3–Ti3 pairs at 4.32 Å and none at 6.89 Å", "energy_meV_per_magnetic_atom": 0}]}, "structure": {"cell": {"a": 7.578, "b": 4.529, "c": 9.632, "beta": 109.33}, "sites": [["Ti", "2e", 0.0379, 0.25, 0.4152], ["Ti", "2e", 0.2585, 0.25, 0.0099], ["Ti", "2e", 0.3466, 0.25, 0.31], ["Ti", "2e", 0.4312, 0.25, 0.6164], ["Ti", "2e", 0.6451, 0.25, 0.1995], ["Ti", "2e", 0.8446, 0.25, 0.8147], ["Ru", "2e", 0.5487, 0.25, 0.903], ["Ga", "2e", 0.1434, 0.25, 0.7162], ["Ga", "2e", 0.7259, 0.25, 0.5192], ["Ga", "2e", 0.9571, 0.25, 0.1149]], "relaxed_in": "r²SCAN", "starting_structure": "a calculated one from the Alexandria database"}, "ground_state": {"method": "r²SCAN", "program": "dft", "energy_above_hull_meV_per_atom": 91}, "notes_on_the_results": {"notes": ["By their coarse meshes of k-points, the list's energies can be several meV off.", "Spins are opposed in all of the Ti1–Ti3 pairs at 2.84 Å and in none of the Ti1–Ti1 pairs at 2.96 Å. The spins form alternating (100) layers, 2.2 to 2.5 Å apart.", "This is the lowest state found from 22 collinear starts. The list's distances and energies, per magnetic atom, are from rougher runs with fewer k-points, on the structure relaxed from parallel spins. With the two compared states relaxed and with the full k-points, this state lies 9.6 meV per magnetic atom below the state that parallel spins led to. Some spins of a parallel start turned over by themselves, so there is no relaxed parallel state to compare with. The list leaves out further states, from +1.3 up. The atoms that count as magnetic here are 1/3 of the Ti."]}}